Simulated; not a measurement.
{"formula": "MnSnSbO6", "space_group": "C2/c", "property": "Bader charges", "method": {"name": "r²SCAN+U (U = 1.7 eV on Mn), with Bader's analysis of the density", "program": "our DFT code", "known_error": "In our tests on over 100 crystals, our DFT code's and VASP's mean charges of an element differed by 0.01 e in the median, and by about 0.3 e at most, in perchlorates, where our DFT code's match a calculation with all the electrons."}, "notes": ["A Bader charge is not an oxidation state: in a salt it's usually smaller, and in an alloy it also counts how the atoms share the space.", "Our own script averages the atoms' charges, and gives any maximum of the density on a bond between two like atoms of a non-metal or metalloid to those atoms.", "The values leave out spin–orbit coupling.", "The remaining notes are on the crystal's structure and ground state.", "In our tests on oxides, the gap in r²SCAN with a U missed measured ones by 0.5 eV on average, and was about as often too wide as too narrow.", "r²SCAN+U can choose the wrong magnetic order, or give one to a crystal that really has none.", "With a U, an order of the d orbitals can distort a crystal far more than it really does."], "structure": {"cell": {"a": 5.124, "b": 9.164, "c": 8.779, "beta": 91.16}, "sites": [["Mn", "4a", 0, 0, 0], ["Sn", "4e", 0, 0.3206, 0.25], ["Sb", "4e", 0, 0.6523, 0.25], ["O", "8f", 0.1684, 0.4939, 0.372], ["O", "8f", 0.1696, 0.191, 0.8679], ["O", "8f", 0.1745, 0.1509, 0.3766]], "relaxed_in": "r²SCAN+U (U = 1.7 eV on Mn)", "starting_structure": "a calculated one from the Alexandria database"}, "values": {"mean_charges_e": {"Mn": 1.92, "Sn": 2.56, "Sb": 3.04, "O": -1.25}, "mean_basin_volumes_Å3": {"Mn": 8.6, "Sn": 9.9, "Sb": 8.9, "O": 12.6}}, "ground_state": {"method": "r²SCAN+U", "program": "our DFT code", "energy_above_hull_meV_per_atom": 140, "magnetic_order": "ferromagnetic"}, "notes_on_the_results": {"notes": ["The remaining notes are on the crystal's structure and ground state.", "The crystal's relaxation began in space group P-31c with 18 atoms in the primitive cell, and didn't keep that symmetry."]}, "run_times": {"this_property": ["Our DFT code, r²SCAN+U single point with Bader charges (36 atoms, 90 k-points, spin-polarised): 75 s on 16 vCPUs (AMD EPYC)."]}}